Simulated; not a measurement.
{"formula": "Zn3I2Cl4", "space_group": "P-4m2", "property": "spin–orbit splittings at the band edges", "method": {"name": "r²SCAN with spin–orbit coupling", "program": "dft", "known_error": "In our tests on 11 semiconductors with no atom heavier than tellurium, r²SCAN's split-off energies were typically 5% under the measured ones (in Carrier and Wei, arXiv:cond-mat/0403409), while its gaps are usually too narrow, and its spin splittings have had only one test against measurement (Sakano et al., arXiv:1205.3005)."}, "notes": ["The bands, and so the gap, were made self-consistent with spin–orbit coupling, with no atom moved.", "The remaining notes are on the crystal's structure and ground state.", "The gap of a halide in r²SCAN+rVV10 is typically 25 to 35% too narrow, by our tests.", "With spin–orbit coupling a gap in r²SCAN+rVV10 is usually too narrow, so it needn't be nearer the real one than the gap without."], "caution": "The crystal's structure or ground state is in some doubt; see the notes after the results.", "values": {"r²SCAN_gap_without_the_coupling_eV": 2.1, "r²SCAN_gap_with_the_coupling_eV": 1.98, "valence_top_at": "Γ", "conduction_bottom_at": "Γ", "valence_spin_splitting_meV": 0, "valence_spin_splitting_coefficient_α_eV_Å": 0.12, "conduction_spin_splitting_meV": 0, "conduction_spin_splitting_coefficient_α_eV_Å": "under 0.05"}, "structure": {"cell": {"a": 3.884, "c": 16.39}, "sites": [["Zn", "1a", 0, 0, 0], ["Zn", "2f", 0.5, 0.5, 0.3512], ["I", "2g", 0, 0.5, 0.1039], ["Cl", "2g", 0, 0.5, 0.4265], ["Cl", "2g", 0, 0.5, 0.7241]], "relaxed_in": "r²SCAN+rVV10", "starting_structure": "a calculated one from the Alexandria database"}, "ground_state": {"method": "r²SCAN+rVV10", "program": "dft", "energy_above_hull_meV_per_atom": 36, "magnetic_order": "none"}, "notes_on_the_results": {"notes": ["Without the coupling, neither edge is a threefold level that lies clear of the other bands, so no split-off energy is given.", "Spins at the valence edge: the band's two branches lie within 1 meV of each other. Near Γ they part by 2αk, with a linear coefficient α of 0.12 eV Å across [0 0 1] and next to nothing along it. The two branches carry next to no spin.", "Spins at the conduction edge: the band's two branches lie within 1 meV of each other. Near Γ they have no splitting that is linear in k, or one with a coefficient under 0.05 eV Å.", "The remaining notes are on the crystal's structure and ground state.", "The crystal's relaxation moved far from the starting structure.", "The crystal's relaxation began in space group P1 with 9 atoms in the primitive cell, and ended within 0.03 Å of the higher symmetry of space group P-4m2."]}, "run_times": {"this_property": ["r²SCAN single point, 2 runs (9 atoms): 9 s (40 k-points) and 37 s (160 k-points) on 4 vCPUs (Intel Xeon).", "r²SCAN single point with band energies, 2 runs (9 atoms, 40 k-points): 24 s (bands at 31 k-points) and 38 s (bands at 79 k-points) on 4 vCPUs (Intel Xeon).", "r²SCAN+SOC single point with band energies (9 atoms, 40 k-points, with a search for the band edges over many further k-points): 48 s on 16 vCPUs (Intel Xeon).", "Together these used 20 vCPU-minutes."]}}